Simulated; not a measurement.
{"formula": "GaGeSe", "space_group": "R-3m", "property": "phonon spectrum", "method": {"name": "harmonic phonons by finite displacements in r²SCAN+rVV10", "program": "The DFT code for the forces and phonopy 4.13 for the interpolation, with our own scripts for the force constants and sums", "known_error": "In our tests of r²SCAN on insulators without moments, the highest optical frequency at Γ, without any longitudinal shift, was typically 1.3% from the measured one (91 crystals) and the entropy at 298 K 1.2% (62), with nine in ten within about 6 and 4%, but one soft polar mode was 30% too low."}, "notes": ["The force constants are from frozen waves at 4 distinct wavevectors, on a superlattice that is at least 7 Å across.", "The LO–TO splitting is from Born charges and ε∞ found by perturbation theory with r²SCAN.", "The sums over the modes are given whether or not the crystal survives to each temperature, and leave out anharmonicity and thermal expansion.", "An instability between the calculated wavevectors could be missed, as could a weak one to a uniform strain.", "The Debye temperature is that of a Debye spectrum with the same mean frequency, and can lie far from the usual one, which rests on the sound waves.", "The dispersion's lines are in the reciprocal axes of the conventional cell, and run from Γ up to the wave that doubles the primitive cell. A point with * is interpolated, which is least sure for the lowest branches, and can make a real mode imaginary. At ζ = 0 the longitudinal modes have their shift for that direction. On a superlattice under 10 Å across, a low mode with * can be off by half or more, as one was in our test of HfVGe.", "Wavevectors q are in the reciprocal axes of the conventional cell."], "caution": "Some of these results are doubtful; see the notes after them.", "structure": {"cell": {"a": 3.865, "c": 33.489}, "sites": [["Ga", "6c", 0, 0, 0.2519], ["Ge", "6c", 0, 0, 0.1796], ["Se", "6c", 0, 0, 0.382]], "relaxed_in": "r²SCAN+rVV10", "starting_structure": "a calculated one, made by putting other elements into a structure from the Materials Project or the Crystallography Open Database and relaxing it with the learned potential PET-OMat"}, "values": {"has_imaginary_modes": false, "highest_frequency_cm-1": 308, "optical_frequencies_at_gamma_cm-1": [49, 49, 62, 62, 98, 164, 199, 199, 199, 199, 234, 281, 307, 307, 308], "frequencies_at_zone_boundary_cm-1": {"q = (0, 0, 3/2)": [16, 16, 30, 45, 45, 63, 63, 89, 168, 199, 199, 199, 199, 233, 286, 307, 307, 308], "q = (1/2, 0, 1/2)": [61, 62, 79, 84, 87, 103, 115, 176, 177, 190, 192, 219, 221, 242, 261, 289, 298, 298], "q = (0, 1/2, 1)": [61, 62, 80, 86, 86, 104, 113, 176, 178, 190, 192, 216, 225, 242, 260, 289, 298, 298]}, "dispersion_cm-1": {"(ζ, 0, 0)": {"ζ = 0": [0, 0, 0, 49, 49, 63, 63, 98, 164, 199, 199, 199, 226, 234, 281, 307, 307, 308], "ζ = 3/8*": [56, 57, 74, 80, 85, 97, 123, 165, 171, 191, 194, 216, 223, 231, 269, 292, 299, 300], "ζ = 3/4*": [43, 47, 59, 64, 80, 91, 112, 139, 160, 195, 196, 216, 219, 230, 275, 299, 303, 304], "ζ = 9/8*": [24, 31, 43, 51, 67, 69, 83, 103, 163, 197, 198, 208, 220, 228, 281, 305, 306, 307], "ζ = 3/2": [61, 62, 80, 86, 86, 104, 113, 176, 178, 190, 192, 216, 225, 242, 260, 289, 298, 298]}, "(ζ, ζ, 0)": {"ζ = 0": [0, 0, 0, 49, 49, 63, 63, 98, 164, 199, 199, 199, 226, 234, 281, 307, 307, 308], "ζ = 1/6*": [44, 59, 62, 78, 87, 99, 110, 145, 161, 195, 197, 218, 219, 226, 273, 298, 300, 303], "ζ = 1/4*": [59, 64, 71, 93, 115, 116, 118, 165, 167, 199, 202, 215, 217, 226, 260, 292, 294, 301], "ζ = 1/3*": [68, 68, 70, 79, 132, 132, 133, 167, 167, 204, 204, 209, 210, 240, 240, 292, 292, 302], "ζ = 1/2": [61, 62, 80, 86, 86, 104, 113, 176, 178, 190, 192, 216, 225, 242, 260, 289, 298, 298]}, "(0, 0, ζ)": {"ζ = 0": [0, 0, 0, 49, 49, 63, 63, 98, 166, 199, 199, 199, 199, 234, 286, 307, 307, 308], "ζ = 3/8*": [6, 6, 11, 48, 48, 63, 63, 96, 166, 199, 199, 199, 199, 233, 286, 307, 307, 308], "ζ = 3/4*": [11, 11, 21, 47, 47, 63, 63, 94, 167, 199, 199, 199, 199, 233, 286, 307, 307, 308], "ζ = 9/8*": [15, 15, 28, 46, 46, 63, 63, 91, 168, 199, 199, 199, 199, 233, 286, 307, 307, 308], "ζ = 3/2": [16, 16, 30, 45, 45, 63, 63, 89, 168, 199, 199, 199, 199, 233, 286, 307, 307, 308]}}, "density_of_states": {"bin_width_cm-1": 20, "percent_of_modes": [0, 2, 7, 12, 9, 7, 4, 1, 8, 10, 9, 8, 2, 4, 9, 8]}, "mean_frequency_cm-1": 172, "mean_frequency_by_element_cm-1": {"Ga": 169, "Ge": 202, "Se": 145}, "debye_temperature_of_the_mean_frequency_K": 330, "widest_gap_cm-1": 12, "branch_groups": [{"branches": 9, "range_cm-1": [0, 178], "kinetic_energy_percent": {"Se": 43, "Ge": 29, "Ga": 28}}, {"branches": 9, "range_cm-1": [190, 308], "kinetic_energy_percent": {"Ga": 39, "Ge": 37, "Se": 24}}], "zero_point_energy_meV_per_atom": 32.0, "vibrational_free_energy_meV_per_atom": {"50 K": 31, "100 K": 27, "200 K": 7, "298 K": -24, "600 K": -161, "1000 K": -402}, "vibrational_entropy_J_per_K_mol_atoms": {"50 K": 4.6, "100 K": 12.5, "200 K": 25.5, "298 K": 34.5, "600 K": 51.3, "1000 K": 63.9}, "isochoric_heat_capacity_J_per_K_mol_atoms": {"50 K": 7.7, "100 K": 15.4, "200 K": 21.5, "298 K": 23.3, "600 K": 24.5, "1000 K": 24.8}, "isochoric_specific_heat_at_298_K_J_per_g_K": 0.316, "mean_on_site_force_constant_N_per_m": {"Ga": 143, "Ge": 217, "Se": 116}, "rms_displacement_along_one_axis_at_298_K_Å": {"Ga": 0.11, "Ge": 0.109, "Se": 0.108}, "rms_displacement_along_one_axis_at_0_K_Å": {"Ga": 0.045, "Ge": 0.043, "Se": 0.044}, "rms_displacement_by_axis_at_298_K_Å": {"Ga": {"c": 0.116, "perpendicular to c": 0.108}, "Ge": {"c": 0.111, "perpendicular to c": 0.108}, "Se": {"c": 0.121, "perpendicular to c": 0.101}}}, "ground_state": {"method": "r²SCAN+rVV10", "program": "dft", "energy_above_hull_meV_per_atom": 8, "magnetic_order": "none"}, "notes_on_the_results": {"notes": ["The optical frequencies at Γ are without the shift of the longitudinal modes, which takes none above the highest.", "The zone's boundary is listed only where a wave doubles the cell. The softest mode there has 37% of its kinetic energy on Ge, 33% on Se and 30% on Ga, and moves the atoms mostly perpendicular to c.", "The displacements are rough, since they rest on long waves that slide layers, chains or molecules past one another.", "The remaining notes are on the crystal's structure and ground state.", "At its size, the gap in r²SCAN+rVV10 is typically 20 to 40% too narrow, by our tests, and can be under half the real one."]}, "run_times": {"this_property": ["r²SCAN+rVV10 single point (6 atoms, 512 k-points): 12 s on 4 vCPUs (AMD EPYC).", "r²SCAN+rVV10 single point, 22 runs: from 12 s (6 atoms, 512 k-points) to 33 s (12 atoms, 256 k-points) on 16 vCPUs (AMD EPYC), summing to 8.7 min.", "r²SCAN DFPT permittivity and Born charges with their ground state (6 atoms, 338 k-points, further k-points of its own for the field's response): 2.3 min on 4 vCPUs (Intel Xeon Platinum 8488C).", "phonopy, phonon spectrum and thermal properties from given force constants (6 atoms): 2 s on 4 vCPUs (AMD EPYC).", "phonopy, phonon density of states from given force constants (6 atoms): 2 s on 4 vCPUs (AMD EPYC).", "phonopy, phonon dispersion from given force constants (6 atoms): 2 s on 4 vCPUs (AMD EPYC).", "Together these used 2.5 vCPU-hours."]}}